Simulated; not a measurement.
{"series": "CH3C(NH)NH2*, on the clean faces of conductors", "what_changes": "the face", "about": "These values are gathered from the members' own records, and the series may have further members that aren't given here. A pair of members is compared in the methods that have both. The methods disagree on it if two put it in opposite orders, each by more than any stated margin, and it's otherwise too close to tell if one is within that margin. Signs are counted likewise. A percentage is null where the mean size is within the margin. Agreement between methods doesn't show that they're right.", "quantities": [{"quantity": "the energy of CH3C(NH)NH2(g) → CH3C(NH)NH2*, in eV", "methods_and_checks": ["Plane-wave PAW DFT. rev-vdW-DF2 made the structures and vibrations, from starts that learned potentials proposed, and r²SCAN+rVV10, optB88-vdW and RPBE are single points on those structures. optB88-vdW is close kin to rev-vdW-DF2, so their agreement shows little, and RPBE has no dispersion, so it binds large fragments too weakly. A star marks what is adsorbed. Each fragment is alone in its cell on a clean face, where a film that grows is crowded and rough. Energies are electronic, with no zero-point energy unless they say so. Against 9 binding energies of H, O and small molecules on Ru, Rh and Ir, derived from measurements, the mean absolute error was 0.33 eV (29% of the mean size) in rev-vdW-DF2, 0.49 (43%) in r²SCAN+rVV10, 0.33 (29%) in optB88-vdW and 0.29 (25%) in RPBE. In rev-vdW-DF2, all of them were too strong. RPBE's error is mostly that of NH₃ and two alkanes, which it binds too weakly or not at all. In rev-vdW-DF2, 7 differences between them of over 0.2 eV (0.61 on average) were 25% off, and 100% had the right sign. So rev-vdW-DF2 missed our pass mark (0.2 eV and 25%, with differences under 50% off and 85% right in sign). Trends between faces are barely tested. No measured case had a halogen, a precursor or a large ligand, or was on Mo or a compound."], "members": [{"member": "Co(0001)", "rev-vdW-DF2": -1.53, "r²SCAN+rVV10": -1.64, "optB88-vdW": -1.47, "RPBE": -0.16}, {"member": "CoAl(110)", "rev-vdW-DF2": -1.79, "r²SCAN+rVV10": -2.14, "optB88-vdW": -1.71, "RPBE": -0.54}], "agreement": {"margin": 0.05, "all methods but RPBE": {"on_each_member's_sign": {"agree": 2, "disagree": 0}, "on_each_pair's_order": {"agree": 1, "disagree": 0}}, "all methods": {"on_each_member's_sign": {"agree": 2, "disagree": 0}, "on_each_pair's_order": {"agree": 1, "disagree": 0}}, "r²SCAN+rVV10 against rev-vdW-DF2": {"on_each_member's_sign": {"agree": 2, "disagree": 0}, "on_each_pair's_order": {"agree": 1, "disagree": 0}, "mean_difference": -0.23, "mean_absolute_difference_as_percent_of_the_mean_size": 13.9, "mean_absolute_difference_in_changes_between_members_as_percent_of_their_mean_size": 92.3}, "optB88-vdW against rev-vdW-DF2": {"on_each_member's_sign": {"agree": 2, "disagree": 0}, "on_each_pair's_order": {"agree": 1, "disagree": 0}, "mean_difference": 0.07, "mean_absolute_difference_as_percent_of_the_mean_size": 4.2, "mean_absolute_difference_in_changes_between_members_as_percent_of_their_mean_size": 7.7}, "RPBE against rev-vdW-DF2": {"on_each_member's_sign": {"agree": 2, "disagree": 0}, "on_each_pair's_order": {"agree": 1, "disagree": 0}, "mean_difference": 1.31, "mean_absolute_difference_as_percent_of_the_mean_size": 78.9, "mean_absolute_difference_in_changes_between_members_as_percent_of_their_mean_size": 46.2}}}]}